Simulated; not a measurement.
{"formula": "Ti5Pd6Al", "space_group": "Immm", "property": "electric field gradients and quadrupole couplings", "method": {"name": "r²SCAN", "program": "our DFT code", "known_error": "In our tests on 74 crystals, none a known magnet or with a U, 83 quadrupole couplings lay typically 10% from the measured ones, but small ones can be far off, and in four salts with nearly degenerate d orbitals Fe's Mössbauer splittings were mostly 1.6 to 3 times too large."}, "notes": ["The gradients are for atoms at rest. Vzz is the tensor's principal value of largest size. A coupling is the size of eQVzz/h, for the isotope's tabulated quadrupole moment Q (Stone, IAEA, INDC(NDS)-0833, 2021). A site's number counts its element's sites in the structure's order.", "The gradients are those of the magnetic state, whose order, uneven filling of the orbitals or slight distortion can give a site a gradient or an asymmetry that the structure's symmetry forbids. Where it makes a site's atoms differ, the largest is given. An NQR line leaves out the hyperfine field of that order, which would split it.", "The remaining notes are on the crystal's structure and ground state.", "r²SCAN can give a metal moments that are too large, or that the real one lacks, and can choose the wrong order."], "caution": "Some of these results are doubtful; see the notes after them.", "structure": {"cell": {"a": 4.132, "b": 7.266, "c": 12.234}, "sites": [["Ti", "2a", 0, 0, 0], ["Ti", "4i", 0, 0, 0.3175], ["Ti", "4j", 0.5, 0, 0.1516], ["Pd", "4h", 0, 0.2186, 0.5], ["Pd", "8l", 0, 0.2665, 0.1667], ["Al", "2d", 0.5, 0, 0.5]], "relaxed_in": "r²SCAN", "starting_structure": "a calculated one from the Alexandria database"}, "values": {"sites": {"Ti1": {"Vzz_1e21_V_per_m2": -0.8, "asymmetry": 0.75, "isotope": "49Ti", "quadrupole_coupling_size_MHz": 4.76, "highest_NQR_line_MHz": 0.959}, "Ti2": {"Vzz_1e21_V_per_m2": -0.6, "asymmetry": 0.69, "isotope": "49Ti", "quadrupole_coupling_size_MHz": 3.58, "highest_NQR_line_MHz": 0.728}, "Ti3": {"Vzz_1e21_V_per_m2": -0.66, "asymmetry": 0.94, "isotope": "49Ti", "quadrupole_coupling_size_MHz": 3.93, "highest_NQR_line_MHz": 0.762}, "Pd1": {"Vzz_1e21_V_per_m2": 2.22, "asymmetry": 0.05, "isotope": "105Pd", "quadrupole_coupling_size_MHz": 35.4, "highest_NQR_line_MHz": 10.6}, "Pd2": {"Vzz_1e21_V_per_m2": -1.46, "asymmetry": 0.47, "isotope": "105Pd", "quadrupole_coupling_size_MHz": 23.3, "highest_NQR_line_MHz": 6.71}, "Al": {"Vzz_1e21_V_per_m2": 0.85, "asymmetry": 0.85, "Vzz_axis": "along b", "isotope": "27Al", "quadrupole_coupling_size_MHz": 3.0, "highest_NQR_line_MHz": 0.814}}}, "ground_state": {"method": "r²SCAN", "program": "our DFT code", "energy_above_hull_meV_per_atom": 13, "magnetic_order": "ferromagnetic", "kind_of_order_is_decided_in_this_method": false}, "notes_on_the_results": {"notes": ["By Löwdin's projections, Al's p orbital along the axis of Vzz holds 0.83 electrons, and the two across it 0.89 each on average. These counts move charge from anions to cations, so they compare only between sites with like neighbours, and to about 0.03 electron. In our tests an imbalance of under 0.2 electron followed the gradient poorly.", "The gradient at Pd1 and Pd2 is what is left of large parts that cancel. In our repeats of gradients over 0.3 × 10²¹ V/m² that passed our other checks, our DFT code's and VASP's sizes differed by over a quarter at 3 of 36 sites of Pd and 12 of 55 of Pt.", "At Ti1, Ti2, Ti3, Pd1 and Pd2, a coarser mesh of k-points may change the gradient by up to a quarter, or by 0.04 × 10²¹ V/m² where it is small.", "Where the asymmetry is near 1, Vzz's sign and axis say little.", "The remaining notes are on the crystal's structure and ground state.", "The magnetic order is undecided, since the lowest states are too close to rank with confidence."]}, "run_times": {"this_property": ["Our DFT code, r²SCAN single point with electric field gradients, 2 runs (12 atoms, spin-polarised): 91 s (480 k-points) and 2.3 min (1,080 k-points) on 16 vCPUs (Intel Xeon).", "Our DFT code, r²SCAN single point (12 atoms, 480 k-points, spin-polarised): 2.0 min on 16 vCPUs (Intel Xeon).", "Together these used 93 vCPU-minutes."]}}